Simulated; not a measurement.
{"formula": "Fe5B2P", "space_group": "I4/mcm", "property": "relaxed structure and formation energy", "method": {"name": "r²SCAN", "program": "dft", "known_error": "On magnetic metals in our tests, it missed measured formation enthalpies by 0.08 eV per atom and volumes by 2% on average."}, "notes": ["A learned potential took the relaxation's first steps, and DFT finished it. No distortion of lower symmetry was looked for, except any that an order of spins or orbitals brings, so the crystal may be unstable against one.", "The hull is built from a list of measured and predicted phases of these elements, in the same method. Most of those were relaxed by a learned potential and then loosely by DFT, which in a few left the potential's cell as it was.", "In our tests the cohesive energies of 22 transition metals missed by 0.4 eV per atom on average, and a compound carries its elements' errors in proportion.", "The states at the Fermi level are averaged over about 0.1 eV.", "A label such as Fe1 counts that element's sites, in the structure's order.", "Our list of phases has no other structure of this formula, so none was compared.", "r²SCAN puts the magnetic metals Cr, Fe and Co too low in energy beside many of their compounds, so one that has been made can seem unstable, most of all where that element is among its competing phases. In our tests, the formation energies of CoSb, Co₂P, Zr₂Co, HfCo₂, FeGe, FeSi and Cr₃Si lay about 0.1 to 0.2 eV per atom above measured ones, but those of Pt's alloys with Cr or Fe (CrPt₃, FePt, FePt₃ and Fe₃Pt) lay about as far below.", "r²SCAN can give a metal moments that are too large, or that the real one lacks, and can choose the wrong order."], "values": {"formation_energy_eV_per_atom": -0.297, "energy_above_hull_meV_per_atom": 0, "cohesive_energy_eV_per_atom": 5.18, "band_gap_eV": 0.0, "states_at_fermi_level_per_eV_per_atom": 0.57, "unenhanced_sommerfeld_coefficient_mJ_per_K2_per_mol_of_atoms": 1.35, "density_g_per_cm3": 7.11, "volume_Å3_per_atom": 9.68, "magnetic_order": "ferromagnetic", "kind_of_order_is_decided_in_this_method": true, "net_moment_μB_per_formula_unit": 11.11, "dimensions_of_bonding": 3, "is_polar": false, "nearest_neighbours_Å": {"B–B": 1.81, "Fe–B": 2.15, "Fe–P": 2.34}, "neighbours": {"Fe1": "4 B at 2.20 Å, 8 Fe at 2.49 Å and 2 P at 2.57 Å [FeB₄P₂ octahedron]", "Fe2": "3 B (2 at 2.15 and 1 at 2.19 Å), 2 P at 2.34 Å and 11 Fe at 2.49 to 2.95 Å", "B": "1 B at 1.81 Å and 8 Fe (4 at 2.15, 2 at 2.19 and 2 at 2.20 Å)", "P": "10 Fe (8 at 2.34 and 2 at 2.57 Å)"}, "lowest_mixture_of_other_formulas": [{"formula": "Fe2B", "space_group": "I4/mcm", "share_of_atoms": 0.75, "formation_energy_eV_per_atom": -0.243, "structure_is_from": "the Materials Project"}, {"formula": "FeP", "space_group": "Pnma", "share_of_atoms": 0.25, "formation_energy_eV_per_atom": -0.45, "structure_is_from": "the Materials Project"}], "energy_above_that_mixture_meV_per_atom": -3}, "measured": ["Measured at an unlisted temperature: a = 5.482 Å and c = 10.332 Å (Acta Chemica Scandinavica, 1962; COD 1510698). The relaxed volume is 0.2% smaller. In the measured cell, the relaxed fractional coordinates put every atom within 0.07 Å of its measured place.", "The measured magnetic order is ferromagnetic, at 2 K, by magnetometry, on a single crystal (Lamichhane et al., arXiv:1508.05629, 2015).", "The measured net moment is 8.6 μB per formula unit, with about 12% of the phosphorus replaced by boron, at 2 K, by magnetometry, on a single crystal (Lamichhane et al., arXiv:1508.05629, 2015).", "The measured Curie temperature is 640 K, from magnetisation against temperature, on a polycrystal (McGuire and Parker, arXiv:1509.02544, 2015).", "The measured direction of the moments is along c, at 2 K, by magnetometry, on a single crystal (Lamichhane et al., arXiv:1508.05629, 2015).", "The measured magnetocrystalline anisotropy constant is 0.38 MJ/m³, at room temperature, on a single crystal (quoted by McGuire and Parker, arXiv:1509.02544, 2015).", "A real order can be non-collinear, or repeat over a longer distance than any of the few arrangements that are calculated.", "A measured moment includes the orbital part, which a calculation without spin–orbit coupling leaves out.", "Measured: net moment 1.07 μB/atom (with about 12% of the phosphorus replaced by boron, at 2 K, by magnetometry, on a single crystal).", "Measured: saturation moment per atom 1.08 μB (tetragonal, extrapolated to 0 K).", "Measured: volume 9.70 Å³/atom (diffraction)."], "structure": {"cell": {"a": 5.491, "c": 10.279}, "sites": [["Fe", "4c", 0, 0, 0], ["Fe", "16l", 0.1705, 0.6705, 0.1389], ["B", "8h", 0.3837, 0.8837, 0], ["P", "4a", 0, 0, 0.25]], "relaxed_in": "r²SCAN", "before_relaxation": {"source": "a measured one from the Crystallography Open Database", "space_group": "I4/mcm", "cell": {"a": 5.482, "c": 10.332}, "sites": [["Fe", "4c", 0, 0, 0], ["Fe", "16l", 0.169, 0.669, 0.14], ["B", "8h", 0.375, 0.875, 0], ["P", "4a", 0, 0, 0.25]]}}, "notes_on_the_results": {"notes": ["The formation energy is relative to ferromagnetic bcc Fe, α-rhombohedral B and black P (measured enthalpies start from red P or else from white P, which lies higher).", "The relaxed crystal is itself among the listed phases, one from the Materials Project, and the Materials Project or the COD lists a sample in its space group."]}, "run_times": {"relaxation_and_ground_state": ["r²SCAN single point, 6 runs (16 atoms): from 12 s (288 k-points, light settings) to 66 s (245 k-points, spin-polarised, light settings) on 4 vCPUs (AMD EPYC), summing to 3.6 min.", "r²SCAN single point, 18 runs (spin-polarised): from 19 s (16 atoms, 288 k-points, light settings) to 73 s (32 atoms, 144 k-points, light settings) on 16 vCPUs (AMD EPYC), summing to 11 min.", "r²SCAN relaxation, 3 runs (spin-polarised): from 74 s (16 atoms, 245 k-points, 9 steps) to 4.1 min (16 atoms, 245 k-points, 7 steps) on 16 vCPUs (AMD EPYC), summing to 7.7 min.", "r²SCAN single point with band energies (16 atoms, 600 k-points, bands at 153 k-points, spin-polarised): 50 s on 16 vCPUs (AMD EPYC).", "Together these used 5.4 vCPU-hours."]}}